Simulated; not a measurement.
{"film": "amorphous As₂Se₃", "guest": "Rb", "method": "Plane-wave PAW DFT in our DFT code, at Γ, in fixed periodic cells with one added atom of the guest. Many starts were proposed by a learned potential, and r²SCAN found every structure here, with a cutoff of 330 eV, coarse grids and a held total spin. Energies are single points at those structures, with a free spin and the program's search for lower electronic states, in r²SCAN, r²SCAN+rVV10 and PBEsol at 570 eV, and in HSE06 and DD-PBE0 at 510 eV. (The cutoffs are smooth, and the program's warnings quote their upper ends, 10% higher.) Another method may prefer another site, spin or path than r²SCAN's. DD-PBE0 is PBE0 with 1/ε∞ of exact exchange, here 0.13. A full shell with a wide gap was tested for a magnetic state only in r²SCAN. There is no spin–orbit coupling, and no thermal or zero-point term. A cell's highest filled and lowest empty Kohn–Sham levels are given where they lie at the guest, shifted for its images, which can put them outside the gap.", "cells": "The film is modelled by 6 periodic cells, with no surface, which were chosen from 10 for a low energy and a wide gap. First a learned NEP potential quenched them from the melt at a median rate of about 0.5 K/ps under 0.3 GPa, and the learned PET-MAD-S 1.6 annealed those. r²SCAN, in an earlier build of our DFT code, then aged each by keeping whichever of over 100 local disturbances lowered it, and r²SCAN+rVV10 relaxed it to zero stress. This record uses 2 of them.", "check_against_measurements": "We found no measured energy of solution or charge level to check these against. The charges missed their comparison: cells with Cu, Ag or Au are stablest at −1 at mid-gap, while tracers of all three drift as about +1 in the real glass. In HSE06, +1 lies under 0.1 eV higher (4% of the gap or less). The guest's Bader charge is nearly the same at both, so the glass holds the two further electrons. Ten ions' bonds in silica, two silicate glasses and As₂Se₃ were a mean of 3.7% from those in X-ray absorption, and mostly too long, which missed our mark of 3%. The measured ions have compensating charges nearby, which these lack, and six are in a glass of another composition.", "known_errors": "Cells scatter by a median 0.14 eV, and in 10 trials another seed's first search moved the stablest energy by a mean of 0.15 eV (each about 6% of a typical one), and at worst by 0.65 eV. In cells four times as large, 9 energies at charge +1 moved by a mean of 0.02 eV (about 1%), 16 at +2 by 0.10 eV (2%), and 10 at higher charges by 0.25 eV (5%), and at worst by 0.53 eV. About a tenth of charged sites have a potential that is centred away from the guest, and can be further off. VASP's r²SCAN, at the same structures, differed from 21 energies of solution by a mean of 0.04 eV (1.5%). A search twice as hard found a site over 0.1 eV lower for 16 of 81 charges, and ended that much higher for 3. Real films have rarer and deeper sites, and other defects, than a few small cells do, and their density may differ.", "film_alone": {"atoms_in_a_cell": {"As": 42, "Se": 63}, "density_g_per_cm3": 4.47, "r²SCAN_permittivity_at_Γ_as_a_median_of_three_cells": {"static": 10.57, "optical": 7.47}, "gap_at_Γ_eV": {"r²SCAN": 1.52, "r²SCAN+rVV10": 1.5, "PBEsol": 1.23, "HSE06": 2.0, "DD-PBE0": 2.0}, "flaws_summed_over_these_cells": {"As with 4 bonds": 1, "Se with 3 bonds": 2, "Se with 1 bonds": 1}}, "definitions": "An energy of solution is that of moving one atom from its own crystal (bcc Rb, relaxed in each semilocal method on a dense mesh), or from the vacuum, to the lowest site found in a cell. Any electrons go to or from the middle of that method's gap. A real contact sets another Fermi level, and each eV higher adds the charge × 1 eV, so a negative energy needn't mean that the metal dissolves. A charge is the whole cell's, and needn't be the guest's oxidation state. Its images are corrected by Kumagai and Oba's scheme. Charges from 0 to +1 were tried. A learned potential relaxed over 100 starts in a cell, in its voids and its bonds, and at each charge r²SCAN relaxed the lowest few and some others. The guest replaces no atom, so a slow reaction with the film could end lower. A charge has values only if r²SCAN leaves no loose electron, hole or spin in the film in at least half of the cells, though the film's own bonds may take up or give a pair of electrons. A level under 0 or over the gap lies in a band. Two of the film's atoms count as bonded up to 0.33 Å over their covalent radii's sum, unless both are Si, Ge, B or P and they share two or more N, O or C neighbours. A bond is listed as broken or made only if their distance also changes by over 0.5 Å, and a metal's contacts with metals, Si or Ge aren't listed.", "stablest_charge_at_mid-gap": {"r²SCAN": "+1", "r²SCAN+rVV10": "+1", "PBEsol": "+1", "HSE06": "+1", "DD-PBE0": "+1"}, "its_mean_energy_of_solution_eV": {"from_its_crystal": {"r²SCAN": -2.28, "r²SCAN+rVV10": -2.53, "PBEsol": -2.57}, "from_the_free_atom": {"r²SCAN": -3.02, "r²SCAN+rVV10": -3.36, "PBEsol": -3.4, "HSE06": -2.79, "DD-PBE0": -2.77}}, "references'_moments_μB": {"the_free_atom": 1.0}, "mean_charge_levels_over_the_valence_edge_eV": {"r²SCAN": {"+1/0": 0.89}, "r²SCAN+rVV10": {"+1/0": 0.88}, "PBEsol": {"+1/0": 1.08}, "HSE06": {"+1/0": 1.24}, "DD-PBE0": {"+1/0": 1.27}}, "methods_agree_on": {"the_stablest_charge": true, "the_sign_from_its_crystal": true, "the_sign_from_the_free_atom": true}, "by_charge": {"0": {"mean_from_its_crystal_eV": {"r²SCAN": -2.15, "r²SCAN+rVV10": -2.4, "PBEsol": -2.1}, "mean_from_the_free_atom_eV": {"r²SCAN": -2.89, "r²SCAN+rVV10": -3.23, "PBEsol": -2.94, "HSE06": -2.55, "DD-PBE0": -2.51}, "r²SCAN_lowest_sites": {"cell 1": {"from_its_crystal_eV": -1.69, "film's_bonds_changed": {"broken": {"As–Se": 1}, "made": {"As–Se": 1}}, "neighbours_Å": "Se 3.23, As 3.35, Se 3.38, Se 3.41, Se 3.52, Se 3.58, Se 3.62, As 3.65, Se 3.72, Se 3.97", "guest's_Bader_charge_e": 0.81, "cell's_moment_μB": 1.0, "guest's_Hirshfeld_moment_μB": 0.02, "highest_filled_level": {"over_the_film's_valence_edge_eV": 0.33, "share_on_the_guest": 0.01}, "lowest_empty_level": {"over_the_film's_valence_edge_eV": 1.2, "share_on_the_guest": 0.01}, "atoms_within_3.6_Å_of_the_guest_xyz": "Se -1.94 2.42 -0.90; As 1.44 -3.03 -0.11; Se -0.14 0.79 3.28; Se 2.39 -1.56 -1.86; Se 2.92 1.33 1.45; Se -3.45 -0.88 0.32"}, "cell 2": {"from_its_crystal_eV": -2.61, "film's_bonds_changed": {"broken": {"As–Se": 6}, "made": {"As–Se": 7}}, "neighbours_Å": "Se 3.36, Se 3.43, Se 3.52, As 3.54, Se 3.55, Se 3.60, Se 3.62, Se 3.70, Se 3.85, As 3.98", "guest's_Bader_charge_e": 0.82, "cell's_moment_μB": 1.0, "atoms_within_3.6_Å_of_the_guest_xyz": "Se -2.88 -0.18 -1.71; Se 1.24 1.65 -2.74; Se 3.20 1.32 0.69; As 1.70 1.81 2.52; Se 2.20 -2.38 1.46"}}}, "+1": {"mean_from_its_crystal_eV": {"r²SCAN": -2.28, "r²SCAN+rVV10": -2.53, "PBEsol": -2.57}, "mean_from_the_free_atom_eV": {"r²SCAN": -3.02, "r²SCAN+rVV10": -3.36, "PBEsol": -3.4, "HSE06": -2.79, "DD-PBE0": -2.77}, "r²SCAN_lowest_sites": {"cell 1": {"from_its_crystal_eV": -2.06, "charge_correction_in_that_eV": 0.15, "film's_bonds_changed": {"broken": {"As–Se": 3}, "made": {"As–Se": 3}}, "neighbours_Å": "Se 3.36, As 3.38, Se 3.40, Se 3.40, Se 3.50, Se 3.51, Se 3.53, Se 3.55, Se 3.55", "guest's_Bader_charge_e": 0.82, "cell's_moment_μB": 0, "atoms_within_3.6_Å_of_the_guest_xyz": "Se 0.30 -3.26 -0.76; As 3.20 1.06 0.08; Se -3.11 -0.79 1.12; Se 0.49 2.58 -2.16; Se 3.13 -1.16 1.07; Se -2.59 2.22 -0.81; Se -0.19 -3.17 1.54; Se -2.39 -0.20 -2.61; Se -0.96 1.81 2.90"}, "cell 2": {"from_its_crystal_eV": -2.49, "charge_correction_in_that_eV": 0.16, "film's_bonds_changed": {"broken": {"As–Se": 4}, "made": {"As–Se": 6}}, "neighbours_Å": "Se 3.31, Se 3.44, Se 3.51, Se 3.53, As 3.55, Se 3.69, Se 3.72, Se 3.76, Se 3.85", "guest's_Bader_charge_e": 0.83, "cell's_moment_μB": 0, "atoms_within_3.6_Å_of_the_guest_xyz": "Se -2.86 -0.28 -1.63; Se 1.33 1.56 -2.76; Se 2.20 -2.34 1.41; Se 3.19 1.36 0.66; As 1.72 1.84 2.51"}}}}, "doubts": ["Some of these results are doubtful; see the notes after them."], "notes_on_the_results": {"doubts": ["At charge 0 in cell 1, the guest binds to or undoes a flaw of the cell's own (As with 4 bonds, Se with 3 bonds), which may hold some of the charge, and may be rarer in a real film.", "At charge 0 in cell 2, in r²SCAN, r²SCAN+rVV10, PBEsol, HSE06 and DD-PBE0, much of the spin lies in the film, away from the guest.", "At charge 0 in cell 2, the guest binds to or undoes a flaw of the cell's own (Se with 1 bonds, Se with 3 bonds), which may hold some of the charge, and may be rarer in a real film.", "At charge 0, the cells' sites rank quite differently in PBEsol than in r²SCAN, so the mean there is probably too high, and its levels unsure.", "At charge +1 in cell 2, the guest binds to or undoes a flaw of the cell's own (Se with 1 bonds, Se with 3 bonds), which may hold some of the charge, and may be rarer in a real film."]}, "run_times": ["the guest's starting places, by geometry alone, 2 runs: 10 to 12 s each on 4 vCPUs (AMD EPYC 9755).", "relaxations with a learned potential, and not DFT, 8 runs (106 atoms): 2 to 16 s each on one shared H100.", "relaxations at each charge, in r²SCAN at the searches' cutoff, in our DFT code, 2 runs (106 atoms): 56 to 88 s each on one H100.", "single points in r²SCAN, then r²SCAN+rVV10, then PBEsol, with the search for lower states, in our DFT code, 6 runs (105 to 106 atoms): 141 to 911 s each on 8 vCPUs (AMD EPYC, AMD EPYC 9755).", "single points in HSE06, then DD-PBE0, with the search for lower states, in our DFT code, 2 runs (105 atoms): 23 to 62 s each on one H200.", "relaxations at each charge, in r²SCAN at the searches' cutoff, in our DFT code, 2 runs (106 atoms): 247 to 287 s each on 4 vCPUs (AMD EPYC 9755).", "single points in HSE06, then DD-PBE0, with the search for lower states, in our DFT code, 4 runs (106 atoms): 36 to 51 s each on one H100.", "relaxations of the film with the guest taken out, in r²SCAN at the searches' cutoff, in our DFT code, 2 runs (105 atoms): 212 to 274 s each on 4 vCPUs (AMD EPYC 9755).", "single points in r²SCAN, with the search for lower states, in our DFT code, 2 runs (105 atoms): 201 to 213 s each on 8 vCPUs (AMD EPYC 9755).", "the free atom in r²SCAN, in our DFT code (1 atoms): 24 s on 8 vCPUs (AMD EPYC).", "the free atom in r²SCAN+rVV10, in our DFT code (1 atoms): 31 s on 8 vCPUs (AMD EPYC).", "the free atom in PBEsol, in our DFT code (1 atoms): 10 s on 8 vCPUs (AMD EPYC).", "the free atom in HSE06, in our DFT code (1 atoms): 27 s on 8 vCPUs (AMD EPYC).", "the free atom in DD-PBE0, in our DFT code (1 atoms): 53 s on 8 vCPUs (AMD EPYC 9755).", "the guest's own crystal, relaxed in r²SCAN, in our DFT code (1 atoms): 12 s on 8 vCPUs (AMD EPYC).", "the guest's own crystal, relaxed in r²SCAN+rVV10, in our DFT code (1 atoms): 15 s on 8 vCPUs (AMD EPYC).", "the guest's own crystal, relaxed in PBEsol, in our DFT code (1 atoms): 9 s on 8 vCPUs (AMD EPYC)."]}